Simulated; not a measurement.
{"formula": "ScIn2F6", "space_group": "P-1", "property": "phonon spectrum", "method": {"name": "harmonic phonons by finite displacements in r²SCAN", "program": "Our DFT code for the forces and phonopy 4.13 for the interpolation, with our own scripts for the force constants and sums", "known_error": "In our tests of r²SCAN, 11 of 136 crystals with a measured structure had an imaginary mode, and in 7 crystals whose lowest mode was at 20i to 73i cm⁻¹, VASP's lay within 9 cm⁻¹ of it."}, "notes": ["The force constants are from frozen waves at 8 distinct wavevectors, on a superlattice that is at least 9 Å across.", "The electrons are smeared by 0.15 eV, which weakens any anomaly that comes from the Fermi surface.", "The zone's boundary is listed only where a wave doubles the cell.", "In a metal an imaginary mode can depend on the functional: in our test on a compound without moments, one of about 70i cm⁻¹ in r²SCAN was a real 75 in PBEsol.", "The k-points can move a metal's low modes far: in our tests a denser mesh raised one by half in one metal, and made a large imaginary one real in another.", "The dispersion's lines are in the reciprocal axes of the conventional cell, and run from Γ up to the wave that doubles the primitive cell. A point with * is interpolated, which is least sure for the lowest branches, and can make a real mode imaginary. On a superlattice under 10 Å across, a low mode with * can be off by half or more, as one was in our test of HfVGe.", "A negative frequency is an imaginary one.", "Wavevectors q are in the reciprocal axes of the conventional cell."], "caution": "Some of these results are doubtful; see the notes after them.", "values": {"has_imaginary_modes": true, "most_imaginary_frequency_cm-1": -71, "most_imaginary_at": "q = (1/2, 0, 0)", "highest_frequency_cm-1": 589, "optical_frequencies_at_gamma_cm-1": [65, 72, 82, 87, 112, 120, 125, 141, 159, 180, 195, 223, 224, 240, 255, 273, 291, 295, 388, 409, 451, 470, 498, 575], "frequencies_at_zone_boundary_cm-1": {"q = (1/2, 0, 0)": [-71, 15, 27, 49, 70, 77, 78, 116, 140, 141, 148, 171, 187, 188, 199, 207, 225, 261, 270, 277, 340, 358, 429, 440, 485, 525, 565], "q = (1/2, 0, 1/2)": [-60, -40, 26, 55, 55, 68, 97, 112, 136, 147, 147, 162, 182, 195, 199, 204, 230, 256, 269, 280, 343, 391, 406, 439, 487, 525, 562], "q = (1/2, 1/2, 0)": [-43, 46, 63, 73, 81, 82, 84, 122, 128, 131, 165, 172, 183, 195, 199, 203, 241, 251, 269, 281, 336, 359, 432, 467, 474, 510, 562], "q = (0, 1/2, 1/2)": [-32, 57, 68, 75, 90, 91, 121, 137, 140, 150, 154, 169, 169, 177, 184, 227, 260, 276, 288, 288, 316, 359, 436, 486, 487, 526, 561], "q = (1/2, 1/2, 1/2)": [-17, 29, 44, 55, 76, 103, 104, 114, 131, 137, 165, 168, 181, 181, 196, 201, 215, 251, 271, 293, 347, 392, 411, 471, 476, 492, 558], "q = (0, 0, 1/2)": [-8, 56, 66, 70, 83, 84, 109, 112, 118, 127, 132, 181, 187, 198, 211, 217, 250, 268, 288, 289, 306, 370, 446, 449, 476, 552, 571], "q = (0, 1/2, 0)": [45, 53, 67, 72, 80, 99, 114, 126, 130, 154, 155, 178, 184, 193, 206, 224, 242, 265, 275, 289, 311, 390, 399, 455, 488, 565, 588]}, "dispersion_cm-1": {"(ζ, 0, 0)": {"ζ = 0": [0, 0, 0, 65, 72, 82, 87, 112, 120, 125, 141, 159, 180, 195, 223, 224, 240, 255, 273, 291, 295, 388, 409, 451, 470, 498, 575], "ζ = 1/4*": [-39, 11, 34, 43, 67, 84, 101, 107, 118, 140, 158, 163, 168, 182, 212, 229, 238, 252, 260, 284, 328, 370, 426, 439, 482, 505, 573], "ζ = 1/2": [-71, 15, 27, 49, 70, 77, 78, 116, 140, 141, 148, 171, 187, 188, 199, 207, 225, 261, 270, 277, 340, 358, 429, 440, 485, 525, 565]}, "(0, ζ, 0)": {"ζ = 0": [0, 0, 0, 65, 72, 82, 87, 112, 120, 125, 141, 159, 180, 195, 223, 224, 240, 255, 273, 291, 295, 388, 409, 451, 470, 498, 575], "ζ = 1/4*": [30, 44, 51, 67, 76, 97, 112, 114, 118, 132, 152, 169, 189, 199, 206, 233, 239, 253, 281, 285, 303, 389, 403, 448, 491, 523, 583], "ζ = 1/2": [45, 53, 67, 72, 80, 99, 114, 126, 130, 154, 155, 178, 184, 193, 206, 224, 242, 265, 275, 289, 311, 390, 399, 455, 488, 565, 588]}, "(0, 0, ζ)": {"ζ = 0": [0, 0, 0, 65, 72, 82, 87, 112, 120, 125, 141, 159, 180, 195, 223, 224, 240, 255, 273, 291, 295, 388, 409, 451, 470, 498, 575], "ζ = 1/4*": [20, 37, 45, 60, 80, 87, 100, 113, 118, 125, 135, 171, 191, 194, 216, 218, 246, 259, 278, 291, 304, 375, 434, 449, 473, 517, 578], "ζ = 1/2": [-8, 56, 66, 70, 83, 84, 109, 112, 118, 127, 132, 181, 187, 198, 211, 217, 250, 268, 288, 289, 306, 370, 446, 449, 476, 552, 571]}}, "density_of_states": {"bin_width_cm-1": 40, "percent_of_modes": [3, 11, 12, 11, 12, 9, 9, 5, 3, 4, 4, 4, 5, 2, 3], "percent_imaginary": 3.7}, "mean_frequency_cm-1": null, "zero_point_energy_meV_per_atom": null, "vibrational_entropy_J_per_K_mol_atoms": null, "isochoric_heat_capacity_J_per_K_mol_atoms": null}, "structure": {"cell": {"a": 4.938, "b": 5.501, "c": 5.555, "alpha": 83.46, "beta": 77.93, "gamma": 71.95}, "sites": [["Sc", "1a", 0, 0, 0], ["In", "2i", 0.3278, 0.369, 0.3968], ["F", "2i", 0.2391, 0.1515, 0.1526], ["F", "2i", 0.2441, 0.6501, 0.0762], ["F", "2i", 0.271, 0.9822, 0.6639]], "relaxed_in": "r²SCAN", "starting_structure": "a calculated one from the Alexandria database"}, "ground_state": {"method": "r²SCAN", "program": "our DFT code", "energy_above_hull_meV_per_atom": 57, "magnetic_order": "none"}, "notes_on_the_results": {"notes": ["The imaginary modes weren't calculated again with more k-points, although too few can make one where the bands are steep.", "There are imaginary modes at 6 of the 8 wavevectors that were calculated. The lowest calculated mode is 71i cm⁻¹ at q = (1/2, 0, 0). It has 55% of its kinetic energy on F and 45% on In. F moves furthest. So the crystal, as calculated, would distort at 0 K, unless zero-point motion prevents it. Heat can make such a structure stable, which harmonic phonons can't show.", "The sums over the modes don't count as values, since they need every mode to be real. With every imaginary mode, which is 3.7% of all, taken as a real one of the same size, the sums over the zone give a mean frequency of 228 cm⁻¹, a zero-point energy of 42.4 meV per atom, and at 298 K an entropy of 31.1 and a heat capacity of 21.9 J/(K·mol of atoms). The lowest gap in the spectrum runs from 349 to 358 cm⁻¹.", "It's calculated as a metal, without LO–TO splitting, so if the real crystal has a gap, the top of each band of modes may be too low.", "The remaining notes are on the crystal's structure and ground state.", "The crystal's relaxation moved far from the starting structure.", "In our runs, under 1% of the halogen-rich crystals that began from a measured structure were metals without moments. So the real crystal may distort, split its valences or take moments, and have a gap, though HSE06 seldom opened one in such a metal's own structure."]}, "run_times": {"this_property": ["Our DFT code, r²SCAN single point, 136 runs: from 10 s (9 atoms, 480 k-points) to 45 s (18 atoms, 240 k-points) on 16 vCPUs, summing to 52 min.", "phonopy, phonon spectrum and thermal properties from given force constants (9 atoms): 2 s on 4 vCPUs (AMD EPYC).", "phonopy, phonon density of states from given force constants (9 atoms): 2 s on 4 vCPUs (AMD EPYC).", "phonopy, phonon dispersion from given force constants (9 atoms): 1 s on 4 vCPUs (AMD EPYC).", "Together these used 14 vCPU-hours."]}}